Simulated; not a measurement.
{"formula": "Mg6Se5S", "space_group": "C2/m", "property": "lattice thermal conductivity", "of": {"temperature_K": 600}, "method": {"name": "the phonons' Boltzmann equation with three-phonon, four-phonon and isotope scattering, and wave-like tunnelling between branches, on forces from r²SCAN", "program": "The DFT code, phono3py 4.13 and FourPhonon 1.3, with our own scripts for the force constants", "known_error": "In our tests near 300 K, some in PBEsol, crystals that were too anharmonic for this method or had imaginary modes came out at 0.3 to 4 times the measured value."}, "notes": ["Se and S are ordered here on sites with like surroundings, over which a real sample may mix them at random. The conductivity is the ordered model's. Scattering by disorder is left out, so the disordered alloy's may be several times lower, above all where it mixes unlike masses.", "An element's sites are numbered in the order in which the structure lists them.", "Wavevectors q are in the reciprocal axes of the conventional cell.", "The remaining notes are on the crystal's structure and ground state.", "The gap in r²SCAN is typically 20 to 30% too narrow, by our tests."], "caution": "Some of these results are doubtful; see the notes after them.", "values": {"conductivity_W_per_m_K": null}, "structure": {"cell": {"a": 6.65, "b": 11.519, "c": 6.648, "beta": 109.47}, "sites": [["Mg", "4i", 0.2573, 0, 0.7463], ["Mg", "8j", 0.2447, 0.3375, 0.7469], ["Se", "2a", 0, 0, 0], ["Se", "4g", 0, 0.3331, 0], ["Se", "4h", 0, 0.1669, 0.5], ["S", "2d", 0, 0.5, 0.5]], "relaxed_in": "r²SCAN", "starting_structure": "a calculated one from the Alexandria database"}, "ground_state": {"method": "r²SCAN", "program": "dft", "energy_above_hull_meV_per_atom": 16, "magnetic_order": "none"}, "notes_on_the_results": {"notes": ["The conductivity isn't settled, since at 600 K the calculated widths of its phonons are on average 8.6% of their frequencies, and we trust this perturbation theory only up to 8%. Without four-phonon scattering, whose calculated rates are unsure once they are so high, the mean width would be 4.7%. The fitted force constants give no imaginary phonon.", "The solution itself came to 2.40 W/(m K), as a mean over directions. That and the figures below may be far off, and count as no values. In our tests, crystals that were too anharmonic mostly came out at 0.4 to 0.9 times their measured conductivities, but CuI at 4 times. The force constants were fitted to the forces in 118 randomly displaced supercells, with Born charges found by perturbation theory with r²SCAN.", "By direction, the solution came to 2.62 W/(m K) along a, 2.14 along b and 2.52 along c, and its principal values are 2.14, 2.38 and 2.67. The lowest lies along b.", "The heat capacity is 2.04 MJ/(m³ K). In displacements as large as classical thermal motion's, the cubic forces are 28% of the harmonic ones. The strongest bonds set that figure, which says little of a loosely held atom. Over all the modes, most of which carry little heat, the phonons' widths are on average 8.6% of their frequencies, and would be 4.7% without four-phonon scattering. Four-phonon collisions make 18% of the scattering of those that carry the heat.", "Half of the heat is carried by phonons below 54 cm⁻¹, and nine tenths below 132, in a spectrum that reaches 337. Half is carried by free paths of over 19 nm, in modes that hold 0.47% of the heat capacity. Half is carried by phonons that are faster than 3.3 km/s, and half by those that live longer than 6.0 ps. These medians follow whichever modes still carry the heat, so more scattering can raise them.", "By frequency, in steps of 25 cm⁻¹ from zero, the shares of the heat are 15, 33, 18, 15, 8, 5, 1, 0, 0 and 2%, with 4% above 250. By branch, counted from the lowest at each wavevector, the first 6 carry 19, 37, 23, 2, 1 and 1%, and the other 30 together 16%.", "These are the 8 modes with the largest shares of the heat on this mesh of 810 wavevectors, each with its number of equivalent wavevectors, its frequency, speed and lifetime, and their joint share: branch 2 at q = (1/9, 0, −1/9), ×2, 24 cm⁻¹, 3.4 km/s, 120 ps, 5.5%; branch 1 at q = (1/9, 0, −1/9), ×2, 23 cm⁻¹, 3.3 km/s, 120 ps, 5.4%; branch 2 at q = (1/9, 1/5, 0), ×4, 29 cm⁻¹, 3.4 km/s, 58 ps, 4.4%; branch 3 at q = (1/9, 0, 0), ×2, 34 cm⁻¹, 5.7 km/s, 32 ps, 4.0%; branch 3 at q = (0, 0, 1/9), ×2, 35 cm⁻¹, 5.8 km/s, 30 ps, 3.9%; branch 2 at q = (1/9, 1/5, 1/9), ×4, 39 cm⁻¹, 3.1 km/s, 48 ps, 2.7%; branch 2 at q = (0, 1/5, 0), ×2, 21 cm⁻¹, 3.5 km/s, 48 ps, 2.4%; branch 2 at q = (1/9, 0, 1/9), ×2, 34 cm⁻¹, 3.4 km/s, 65 ps, 2.2%. The modes nearest Γ also stand for the longer waves that the mesh misses, so their shares, and those of the lowest frequencies, depend on the mesh. The four-phonon rates are sampled at random, so the lifetime and share of a mode that is scattered mostly that way can be far off.", "It would be 20% higher without four-phonon scattering, 1% higher with one isotope of each element, and 1% higher by relaxation times. Tunnelling between modes gives 18% of it, or 0.44 W/(m K), which is left out of the shares of the heat above. Our own correction for the longest sound waves, which phono3py's mesh samples poorly, gives 12% of the conductivity. In grains of 100 nm, whose walls scatter every phonon, it is 1.75 W/(m K), or 73% as much. Of the heat in those grains, tunnelling aside, half is carried below 75 cm⁻¹ and nine tenths below 152, and the lowest three branches carry 69%. With the bulk crystal's tunnelling, the conductivity within such a grain is 1.78 W/(m K) along a, 1.72 along b and 1.76 along c. Tunnelling isn't calculated again for the mean values without four-phonon scattering, with one isotope of each element and in grains, but is held at 0.44 W/(m K).", "By the fitted force constants, the lowest optical mode at Γ is 108 cm⁻¹, moving the atoms mostly along a, with 96% of its kinetic energy on Se (49% on Se3 and 29% on Se1); and the lowest mode of the waves that double the cell, at q = (0, 0, 1/2), is 77 cm⁻¹, moving the atoms mostly along b, with 85% of its kinetic energy on Se (59% on Se2 and 25% on Se1) and 15% on Mg.", "At 600 K its phonons are strongly damped. Heat then also shifts their frequencies, which is left out, and can change the value by a third or more. This cell is nearly made up of copies of a smaller one, whose branches it folds together, so tunnelling's share isn't settled. In our test, on structures that a learned potential relaxed and with its forces, practically pure MgO, Si and AlN in cells of 16 to 64 atoms got 11 to 25% less conductivity than in their own cells, and up to 22% of it counted as tunnelling, against under 1%.", "A separate calculation of its harmonic spectrum, by frozen waves, found no imaginary mode at its own wavevectors."]}, "run_times": {"this_property": ["Drawing of randomly displaced supercells: 2 s on 4 vCPUs (AMD EPYC).", "r²SCAN single point, 112 runs: from 8 s (48 atoms, 2×2×2 k-mesh) to 30 s (60 atoms, 12 k-points) on 16 vCPUs, summing to 30 min.", "r²SCAN single point, 10 runs (36 atoms): from 14 s (2×2×2 k-mesh) to 24 s (9 k-points) on 4 vCPUs (AMD EPYC), summing to 3.5 min.", "r²SCAN DFPT permittivity and Born charges with their ground state (12 atoms, 4×4×4 k-mesh, further k-points of its own for the field's response): 27 s on 16 vCPUs (AMD EPYC).", "phono3py and FourPhonon, phonon Boltzmann transport with three-phonon scattering and randomly sampled four-phonon processes, after a fit of force constants to given forces (12 atoms, 810 three-phonon q-points): 5.5 min on 16 vCPUs (AMD EPYC).", "Together these used 9.8 vCPU-hours."]}}